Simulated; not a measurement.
{"formula": "Bi12CoO20", "space_group": "I23", "property": "band gap", "method": {"name": "HSE06, without phonons or spin–orbit coupling, but for the values that name the coupling", "program": "dft", "known_error": "In our tests on 44 magnetic insulators of 3d metals, HSE06 missed the measured gap, mostly an edge of absorption, by 0.7 eV on average, and was usually too wide."}, "notes": ["That is with the moments along c, and is only an estimate, since a magnet's band edges may be other states in the two methods.", "The remaining notes are on the crystal's structure and ground state.", "r²SCAN+U can choose the wrong magnetic order, or give one to a crystal that really has none."], "caution": "The crystal's structure or ground state is in some doubt; see the notes after the results.", "structure": {"cell": {"a": 10.189}, "sites": [["Bi", "24f", 0.0164, 0.1765, 0.6817], ["Co", "2a", 0, 0, 0], ["O", "8c", 0.1023, 0.1023, 0.1023], ["O", "8c", 0.3043, 0.3043, 0.3043], ["O", "24f", 0.012, 0.3671, 0.2519]], "relaxed_in": "r²SCAN+U (U = 2.3 eV on Co)", "starting_structure": "a calculated one from the Materials Project"}, "values": {"band_gap_eV": 2.3, "gap_type": "direct", "valence_top_at": "Γ", "conduction_bottom_at": "Γ", "least_direct_gap_eV": 2.3, "band_gap_with_spin_orbit_eV": 2.31, "sizes_of_the_largest_moments_within_atomic_spheres_μB": {"Co": 3.07, "O": 0.36}}, "ground_state": {"method": "r²SCAN+U", "program": "dft", "energy_above_hull_meV_per_atom": 14, "band_gap_eV": 1.48, "band_gap_with_spin_orbit_eV": 1.48, "magnetic_order": "ferromagnetic", "kind_of_order_is_decided_in_this_method": false}, "notes_on_the_results": {"notes": ["Both edges belong to the minority spin.", "The gap with spin–orbit coupling is HSE06's, plus the 0.01 eV that the coupling adds to the gap in r²SCAN+U on this structure.", "The remaining notes are on the crystal's structure and ground state.", "The magnetic order is undecided, since the lowest states are too close to rank with confidence. The spins lie 8.8 Å or more apart and hardly couple, so they would be paramagnetic at all but the lowest temperatures.", "The gap depends on the order: in r²SCAN+U and on the same k-points, another state, with opposed spins and no net moment, has a gap that is 0.12 eV wider."]}, "run_times": {"this_property": ["HSE06 single point with band energies (33 atoms, 3×3×3 k-mesh, bands at 3 k-points, spin-polarised): 88 s on 32 vCPUs (AMD EPYC)."]}}